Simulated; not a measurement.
{"formula": "CaLaNpO6", "space_group": "P-31c", "property": "Bader charges", "method": {"name": "r²SCAN, with Bader's analysis of the density", "program": "our DFT code", "known_error": "In our tests on over 100 crystals, our DFT code's and VASP's mean charges of an element differed by 0.01 e in the median, and by about 0.3 e at most, in perchlorates, where our DFT code's match a calculation with all the electrons."}, "notes": ["A Bader charge is not an oxidation state: in a salt it's usually smaller, and in an alloy it also counts how the atoms share the space.", "Our own script averages the atoms' charges, and gives any maximum of the density on a bond between two like atoms of a non-metal or metalloid to those atoms.", "The values leave out spin–orbit coupling.", "The remaining notes are on the crystal's structure and ground state.", "Where empty 5f levels set the gap, that in r²SCAN can be far narrower than a hybrid functional's, and we haven't tested it against measurement.", "With spin–orbit coupling a gap in r²SCAN is usually too narrow, so it needn't be nearer the real one than the gap without."], "values": {"mean_charges_e": {"Ca": 1.59, "La": 2.26, "Np": 2.91, "O": -1.13}, "mean_basin_volumes_Å3": {"Ca": 11.9, "La": 19.9, "Np": 13.2, "O": 16.0}}, "structure": {"cell": {"a": 5.78, "c": 9.768}, "sites": [["Ca", "2c", "1/3", "2/3", 0.25], ["La", "2b", 0, 0, 0], ["Np", "2d", "2/3", "1/3", 0.25], ["O", "12i", 0.0403, 0.3744, 0.638]], "relaxed_in": "r²SCAN", "starting_structure": "a calculated one from the Alexandria database"}, "ground_state": {"method": "r²SCAN", "program": "our DFT code", "energy_above_hull_meV_per_atom": 74, "magnetic_order": "none"}, "run_times": {"this_property": ["Our DFT code, r²SCAN single point with Bader charges (18 atoms, 196 k-points): 29 s on 4 vCPUs (Intel Xeon)."]}}